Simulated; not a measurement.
{"formula": "RbMnCl3·2H2O", "space_group": "P-1", "property": "relaxed structure and formation energy", "method": {"name": "r²SCAN+U (U = 1.7 eV on Mn)", "program": "dft", "known_error": "On oxides and halides with a U in our tests, it missed measured formation enthalpies by 0.03 eV per atom and volumes by 1% on average. Its competing phases and elements may have used any of our builds. Put on one zero, their energies agreed within 0.13 meV per atom in nine of ten, but about one magnetic run in fifty ended in another state."}, "notes": ["A learned potential took the relaxation's first steps, and DFT finished it. No distortion of lower symmetry was looked for, except any that an order of spins or orbitals brings, so the crystal may be unstable against one.", "The hull is built from a list of measured and predicted phases of these elements, in the same method. Most of those were relaxed by a learned potential and then loosely by DFT, which in a few left the potential's cell as it was.", "The energies of the metals with a U, and of O₂, F₂ and Cl₂, each have a shift that is fitted to measured formation enthalpies.", "The formation energy leaves out zero-point energy, which matters with so much hydrogen.", "A label such as O1 counts that element's sites, in the structure's order.", "The formation energy is relative to bcc Rb, Mn's fitted energy, O₂'s fitted energy, H₂ molecules and Cl₂'s fitted energy.", "Our list of phases has no other structure of this formula, so none was compared.", "Its gap is called direct or indirect in the zone of the magnetic cell, which is twice as large as the crystal's primitive cell and folds its bands.", "In our tests on five chlorides and bromides, the gap in r²SCAN with a U was up to 1.5 eV too narrow.", "r²SCAN+U can choose the wrong magnetic order, or give one to a crystal that really has none."], "caution": "Some of these results are doubtful; see the notes after them.", "values": {"formation_energy_eV_per_atom": -1.473, "energy_above_hull_meV_per_atom": 0, "band_gap_eV": 4.56, "gap_is_direct": false, "least_direct_gap_eV": 4.57, "density_g_per_cm3": 2.62, "volume_Å3_per_atom": 16.27, "magnetic_order": "antiferromagnetic", "kind_of_order_is_decided_in_this_method": true, "net_moment_μB_per_formula_unit": 0.0, "dimensions_of_bonding": 3, "is_polar": false, "nearest_neighbours_Å": {"O–H": 0.97, "H–Cl": 2.17, "Mn–O": 2.18, "Rb–Cl": 3.28}, "neighbours": {"Rb": "8 Cl at 3.28 to 3.59 Å and 2 O at 3.41 and 3.51 Å [2 more O at 4.08 to 4.13 Å]", "Mn": "2 O at 2.18 and 2.19 Å (175° apart) and 4 Cl at 2.49 to 2.64 Å [MnO₂Cl₄ octahedron, angles 85 to 96°]", "O1 and O2": "2 H at 0.97 to 0.98 Å (106° apart), 1 Mn at 2.18 to 2.19 Å and 1 Rb at 3.41 to 3.51 Å", "H1, H2 and H4": "1 O at 0.97 to 0.98 Å, facing 1 Cl at 2.17 to 2.24 Å (O–H···Cl 162 to 169°)", "H3": "1 O at 0.97 Å, facing 1 Cl at 2.33 Å (O–H···Cl 164°)", "Cl1": "1 H at 2.24 Å (bonded to another atom), 2 Mn at 2.54 and 2.64 Å (Mn–Cl–Mn 95°) and 2 Rb at 3.30 and 3.59 Å", "Cl2 and Cl3": "1 H at 2.17 to 2.24 Å (bonded to another atom), 1 Mn at 2.49 to 2.52 Å and 3 Rb at 3.28 to 3.59 Å"}, "shortest_distances_of_other_pairs_Å": {"Mn–Mn": 3.8}, "lowest_mixture_of_other_formulas": [{"formula": "MnCl2·4H2O", "space_group": "P2_1/c", "share_of_atoms": 0.455, "formation_energy_eV_per_atom": -1.216, "structure_is_from": "the Materials Project"}, {"formula": "Rb3Mn2Cl7", "space_group": "I4/mmm", "share_of_atoms": 0.364, "formation_energy_eV_per_atom": -1.981, "structure_is_from": "the Materials Project"}, {"formula": "H2O", "space_group": "Cmc2_1", "share_of_atoms": 0.182, "formation_energy_eV_per_atom": -1.094, "structure_is_from": "the Materials Project"}], "energy_above_that_mixture_meV_per_atom": -1}, "measured": ["Measured at an unlisted temperature: a = 6.650 Å, b = 7.010 Å, c = 9.030 Å, α = 92.30°, β = 109.40° and γ = 112.90° (Acta Chemica Scandinavica 24, 3422, 1970; COD 1527593). The relaxed volume is 0.2% smaller. In the measured cell, the relaxed fractional coordinates put every atom but H within 0.23 Å of its measured place, and every H within 0.35 Å. A measured place of H is often rough, above all where it was found with X-rays, which hardly see H and put it too near the atom that it is bonded to.", "Measured: density 2.6 g/cm³ (β, 293 K, flotation).", "Measured: density 2.61 g/cm³ (β, calculated from unit cell, X-ray density).", "Measured: volume 16.31 Å³/atom (diffraction)."], "structure": {"cell": {"a": 6.57, "b": 7.039, "c": 8.996, "alpha": 91.42, "beta": 108.14, "gamma": 113.24}, "sites": [["Rb", "2i", 0.235, 0.4219, 0.1791], ["Mn", "2i", 0.0054, 0.1689, 0.6707], ["O", "2i", 0.2232, 0.032, 0.8222], ["O", "2i", 0.2274, 0.7194, 0.4944], ["H", "2i", 0.2438, 0.0172, 0.9328], ["H", "2i", 0.2141, 0.6686, 0.5926], ["H", "2i", 0.3632, 0.0333, 0.8059], ["H", "2i", 0.3941, 0.7727, 0.5078], ["Cl", "2i", 0.2614, 0.2075, 0.5022], ["Cl", "2i", 0.2481, 0.5354, 0.818], ["Cl", "2i", 0.2533, 0.9204, 0.1616]], "relaxed_in": "r²SCAN+U (U = 1.7 eV on Mn)", "before_relaxation": {"source": "a calculated one from the Alexandria database", "space_group": "P-1", "cell": {"a": 6.333, "b": 7.776, "c": 8.58, "alpha": 94.07, "beta": 101.69, "gamma": 102.86}, "sites": [["Rb", "2i", 0.2356, 0.4049, 0.1561], ["Mn", "2i", 0.0023, 0.1777, 0.6724], ["O", "2i", 0.2577, 0.1041, 0.8552], ["O", "2i", 0.2584, 0.7064, 0.464], ["H", "2i", 0.2296, 0.0091, 0.9248], ["H", "2i", 0.2349, 0.6426, 0.5578], ["H", "2i", 0.4146, 0.1197, 0.8477], ["H", "2i", 0.4158, 0.7728, 0.4904], ["Cl", "2i", 0.2135, 0.1445, 0.448], ["Cl", "2i", 0.221, 0.4983, 0.7607], ["Cl", "2i", 0.224, 0.8364, 0.1099]]}}, "notes_on_the_results": {"notes": ["The crystal's relaxation moved far from the starting structure.", "Through its 2 O and 4 Cl, Mn shares an edge with 1 Mn. That count leaves out Rb.", "Occupations of the d shells' natural orbitals, out of 1 for each spin, with U = 1.7 eV on Mn: Mn, majority 1.00 × 3, 0.99 × 2 and minority 0.09, 0.08, 0.02 × 3."]}, "run_times": {"relaxation_and_ground_state": ["The learned potential PET-OMat, first guess at the structure, which DFT may not use (22 atoms): 8 s on 4 vCPUs (Intel Xeon).", "r²SCAN+U single point, 27 runs (spin-polarised): from 5 s (44 atoms, 9 k-points, light settings) to 64 s (44 atoms, 72 k-points) on 16 vCPUs (Intel Xeon), summing to 8.3 min.", "r²SCAN+U single point, 5 runs (22 atoms, 18 k-points, spin-polarised, light settings): 22 to 49 s each on 4 vCPUs (Intel Xeon), summing to 3.0 min.", "r²SCAN+U relaxation, 4 runs (spin-polarised): from 20 s (22 atoms, 36 k-points, 2 steps) to 54 s (22 atoms, 24 k-points, 13 steps) on 16 vCPUs (Intel Xeon), summing to 2.4 min.", "r²SCAN+U single point with band energies, 2 runs (44 atoms, 72 k-points, spin-polarised): 96 s (bands at 30 k-points) and 3.1 min (bands at 76 k-points) on 16 vCPUs (Intel Xeon).", "Together these used 4.3 vCPU-hours."]}}